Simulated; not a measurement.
{"formula": "CaNi2O3(O2)", "space_group": "Pmmn", "property": "infrared spectrum", "method": {"name": "r²SCAN+U (U = 2.4 eV on Ni), from the harmonic vibrations at Γ and the Born charges, with those charges from Berry phases, and with the electronic permittivity in PBEsol+U (U = 6.2 eV on Ni)", "program": "dft", "known_error": "In our tests of r²SCAN on 200 measured infrared and Raman lines of 41 crystals, half of the frequencies were within 1.6% and nine in ten within 7%, soft ones worst, but no intensity was compared with a measurement; none of those tests was on a magnet."}, "notes": ["By symmetry, the optical modes are 8Ag + 3B1g + 5B2g + 8B3g, seen in Raman spectra alone; 7B1u + 7B2u + 4B3u, seen in infrared spectra alone; and 3Au, seen in neither.", "Only a few kinds of bond are examined in naming a mode's motion, so it may also stretch others.", "The magnetic order has less symmetry than the atoms, and the modes are averaged over its domains, so any splitting that it causes is left out.", "The lines are at their harmonic, transverse frequencies. Stability away from Γ wasn't calculated. Intensities are areas, averaged over directions and for a mole of the formula as it's written. A relative one has the largest as 100, and is null where symmetry forbids the line. Brackets give the direction of the field that is absorbed. Only the main shares of the kinetic energy are given.", "The remaining notes are on the crystal's structure and ground state.", "In our tests on oxides, the gap in r²SCAN with a U missed measured ones by 0.5 eV on average, and was about as often too wide as too narrow.", "r²SCAN+U can choose the wrong magnetic order, or give one to a crystal that really has none.", "With a U, an order of the d orbitals can distort a crystal far more than it really does."], "values": {"infrared_active_lines": 18, "strongest_line_cm-1": null}, "structure": {"origin_choice": 2, "cell": {"a": 3.633, "b": 10.411, "c": 5.434}, "sites": [["Ca", "2a", 0.25, 0.25, 0.0583], ["Ni", "4e", 0.25, 0.6002, 0.5134], ["O", "2b", 0.25, 0.75, 0.6811], ["O", "4e", 0.25, 0.068, 0.3955], ["O", "4e", 0.25, 0.6792, 0.1881]], "relaxed_in": "r²SCAN+U (U = 2.4 eV on Ni)", "starting_structure": "a calculated one from the Alexandria database"}, "ground_state": {"method": "r²SCAN+U", "program": "dft", "energy_above_hull_meV_per_atom": 124, "magnetic_order": "antiferromagnetic"}, "notes_on_the_results": {"notes": ["HSE06 gave no electronic permittivity. One of its runs stopped before its end. So PBEsol stood in for HSE06, with a U of 6.2 eV on Ni. In our tests PBEsol+U's value was 8 to 34% above HSE06's in seven magnets, and 81% in one with a narrow gap, so it doesn't compare well with another crystal's in HSE06. In PBEsol+U the gap is only 0.10 eV, just under our limit of 0.1 eV, below which the response to a field may not be converged. So the spectrum's numbers are only as calculated, and none but the number of lines counts as a value.", "The Born charges, as means over directions and each element's atoms, are 2.62 for Ca, 2.87 for Ni and −1.67 for O. A line's dipole needn't follow from the mean Born charges, since their principal values run from 1.74 to 3.32 for Ca, from 0.97 to 4.54 for Ni and from −4.28 to −0.63 for O.", "The remaining notes are on the crystal's structure and ground state.", "The crystal's relaxation began in space group Cmcm with 16 atoms in the primitive cell, and didn't keep that symmetry."]}, "run_times": {"this_property": ["r²SCAN+U finite-difference Γ-point phonons with their ground state (32 atoms, 96 k-points, spin-polarised): 25 min on 16 vCPUs (AMD EPYC).", "r²SCAN+U single point with Berry-phase polarisation, 27 runs (32 atoms, 144 k-points, spin-polarised): 36 s to 2.8 min each on 16 vCPUs (AMD EPYC), summing to 54 min.", "HSE06 single point (32 atoms, 24 k-points, spin-polarised): 56 min on 16 vCPUs (AMD EPYC).", "HSE06 DFPT permittivity and Born charges with their ground state, unfinished (32 atoms, 24 k-points, spin-polarised): 10 h on 32 vCPUs (AMD EPYC).", "PBEsol+U single point, 2 runs (32 atoms, 32 k-points, spin-polarised): 37 to 38 s each on 4 vCPUs (AMD EPYC).", "PBEsol+U single point (32 atoms, 224 k-points, spin-polarised): 30 s on 16 vCPUs (AMD EPYC).", "PBEsol+U search for the lowest filling of the orbitals (32 atoms, 8 k-points, spin-polarised, light settings): 2.9 min on 4 vCPUs (AMD EPYC).", "PBEsol+U single point with band energies, 2 runs (32 atoms, 224 k-points, spin-polarised): 29 s (bands at 5 k-points) and 94 s (bands at 156 k-points) on 16 vCPUs (AMD EPYC).", "PBEsol+U DFPT permittivity and Born charges with their ground state (32 atoms, 96 k-points, 320-point k-mesh for the density and further k-points of its own for the field's response, spin-polarised): 11 min on 32 vCPUs (Intel Xeon).", "Together these used 363 vCPU-hours."]}}